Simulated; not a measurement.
{"fragment": "Ru(CH2CHCHCH)", "formula": "RuC4H5", "covered_by": "O*, 12 in the cell, or 11.8 a nm²", "face": "Ru(0001)", "about": "Part of a network of reactions for the thermal atomic layer deposition of Ru on itself. The slab was cut from the crystal at rev-vdW-DF2's lattice (a = 2.711, c = 4.276 Å), and is 6.4 Å thick, with its lowest 50% of atoms held. In rev-vdW-DF2's tests of this slab with Cl, CO and an adatom, a finer k-mesh than the energies' moved an energy of adsorption by up to 0.01 eV (0.5%), a wider cell (where the site was the same) by 0.01 eV (0.6%), and more held layers by 0.07 eV (3.3%), where the percentages are of those energies' mean size.", "method": "Plane-wave PAW DFT in our DFT code. rev-vdW-DF2 made the structures and vibrations, from starts that learned potentials proposed, and r²SCAN+rVV10, optB88-vdW and RPBE are single points on those structures. optB88-vdW is close kin to rev-vdW-DF2, so their agreement shows little. RPBE has no dispersion, so it binds large fragments too weakly, to the slab and to each other. A star marks what is adsorbed. Energies are electronic, with no zero-point energy unless they say so. PET-MAD ran with D3 dispersion. The slab is Ru64, with its lowest 32 atoms held, in a cell of 1.02 nm² by 25 Å, with a dipole correction. Its k-mesh is 2×2 shifted for structures and 3×3 shifted for energies, which are extrapolated from a Gaussian smearing of 0.2 eV. Each energy had a search for lower electronic states. rev-vdW-DF2's also tested for a magnet, and the other methods have spin only where it found one. In a bond or a structure the slab's atoms are marked (s) and the layer's (l), and z is from the slab's highest atom under the layer alone. Atoms count as bonded within 1.22 times the sum of their covalent radii plus 0.1 Å, and hollows of different stacking aren't told apart. Wavenumbers are with the slab held still, so by the reduced mass the stretch of a bond to one of its atoms is too low, by up to about half where that atom is much the lighter. The layer is held still too, so the stretch of a heavy atom's bond to one of its light atoms can be several times too low. The layer's copies are spectators, and whatever the equation names is added to them. Every structure has that same count, which stay whole on the slab but are arranged anew, and its energy is taken against the layer alone, as its own search arranged it, which needn't be the lowest way. What is added can squeeze the spectators into the rest of a small cell, which can cost more than on a wide face at this coverage. Only a metal atom that is added, bare or in a complex, may bond to spectators, and not if one of its ligands is their like. Any other bond to one counts as another species, and so as another step. Whether such a layer would form, or last at a process's temperature, isn't tested here.", "the_layer_alone_in_rev-vdW-DF2": {"copies_by_their_bonds": {"O to 3 Ru": 12}}, "known_errors": ["Against 9 binding energies of H, O and small molecules on Ru, Rh and Ir, derived from measurements, the mean absolute error was 0.33 eV (29% of the mean size) in rev-vdW-DF2, 0.49 (43%) in r²SCAN+rVV10, 0.33 (29%) in optB88-vdW and 0.29 (25%) in RPBE. In rev-vdW-DF2, all of them were too strong. RPBE's error is mostly that of NH₃ and two alkanes, which it binds too weakly or not at all. In rev-vdW-DF2, 7 differences between them of over 0.2 eV (0.61 on average) were 25% off, and 100% had the right sign. So rev-vdW-DF2 missed our pass mark (0.2 eV and 25%, with differences under 50% off and 85% right in sign). Trends between faces are barely tested. No measured case had a halogen, a precursor or a large ligand, or was on Mo or a compound.", "In all 26 whole reactions that were checked against tabulated enthalpies (of metal halides, carbonyls and RuO₄), all four methods put the way from the gaseous precursor to the film too far uphill, by a mean 1.6 to 1.9 eV a molecule (47% to 57% of the mean size). Their spread doesn't show this error, and how it's shared among the steps is unknown.", "That check is of clean faces. Among spectators only two values were checked, water's binding among O on Ru and CO's barrier to burning among O on Rh (with 0.44 of a layer, against the measured 0.5), and the mean absolute error was 0.18 eV (20% of the mean size) in rev-vdW-DF2, 0.33 (37%) in r²SCAN+rVV10, 0.18 (21%) in optB88-vdW and 0.27 (30%) in RPBE. These are too few for a pass.", "A lower arrangement may exist. A fragment that is no step's reactant has seldom had such a start.", "Of 161 random states and tops on covered faces, a search twice as long from another seed found one lower by over 0.1 eV for 29 (18%), by 1.12 eV at most, and only a higher one for 25. It found one for 1 of the 2 that had none.", "In 14 random cases with no spin in the narrower cells, VASP's r²SCAN+rVV10 gave the saddles' heights over their two ends within 0.008 eV of this program's on average (1.0% of their mean size), and 0.04 eV at worst."], "search": "The learned potential PET-MAD relaxed 56 starts, and then 32 changes to the lowest. Some were set aside, as it broke up (1 start). Another learned potential relaxed the lowest again. DFT relaxed 5 of the proposed structures.", "reaction": "Ru(solid) + 4 CH4(g) → Ru(CH2CHCHCH)* + 5.5 H2(g)", "its_energy_eV": {"covered": {"rev-vdW-DF2": 5.6, "r²SCAN+rVV10": 5.96, "optB88-vdW": 5.41, "RPBE": 6.75, "range": "1.34 eV, 23% of their mean size (0.55 eV without RPBE)", "signs": "agree"}, "clean": {"rev-vdW-DF2": 4.13, "r²SCAN+rVV10": 4.42, "optB88-vdW": 4.17, "RPBE": 5.53}}, "rise_from_the_clean_face_eV": {"rev-vdW-DF2": 1.47, "r²SCAN+rVV10": 1.53, "optB88-vdW": 1.24, "RPBE": 1.23, "range": "0.30 eV, 22% of their mean size (0.29 eV without RPBE)", "signs": "agree"}, "in_rev-vdW-DF2": {"bonded": "Ru to 3 Ru; Ru to a spectator's O", "bonded_on_the_clean_face": "Ru to 3 Ru; C to 3 Ru; H to 1 Ru; C to 1 Ru", "bonds_to_the_slab_Å": {"Ru1–Ru(s)": [2.5, 2.89, 3.06]}, "own_bonds_Å": {"Ru1–C2": 1.9, "Ru1–C4": 2.31, "C2–C4": 1.39, "Ru1–C6": 2.2, "C4–C6": 1.43, "Ru1–C8": 2.12, "C6–C8": 1.43}, "bader_charge_e": 0.77, "bader_charges_e": {"Ru1": 0.77, "C2": -0.2, "C4": -0.04, "C6": -0.08, "C8": -0.12}, "work_function_eV": {"the_layer_alone": 6.48, "with_it": 5.18}, "wavenumbers_cm-1": "58 97 119 135 165 205 310 360 426 449 593 698 732 790 886 906 942 972 1018 1054 1175 1201 1391 1395 1450 3006 3012 3071 3108 3109", "to_the_nearest_spectators_Å": ["Ru1–O(l) 1.89", "H7–O(l) 2.24", "C2–O(l) 2.76"], "structure_Å": "Ru1 0.00 0.00 2.15; C2 -1.22 -0.90 3.28; H3 -2.31 -0.96 3.35; C4 -0.22 -1.84 3.53; H5 -0.39 -2.92 3.45; C6 1.11 -1.32 3.51; H7 1.92 -1.97 3.19; C8 1.36 0.06 3.77; H9 2.37 0.45 3.58; H10 0.78 0.59 4.54; Ru(s) 1.62 1.47 0.01; Ru(s) 0.36 -0.88 -0.16; Ru(s) -0.99 1.52 -0.10; O(l) 0.19 1.78 1.55; O(l) 2.95 -2.36 1.23; O(l) -2.28 -2.37 1.20"}, "notes": ["Ru(CH2CHCHCH)* is bound differently on the clean face (Ru to 3 Ru; C to 3 Ru; H to 1 Ru; C to 1 Ru), so the two faces' values are of unlike states."], "run_times": ["a search for a fragment's layers with the learned potential PET-MAD (82 atoms): 707 s on 16 vCPUs (AMD EPYC).", "anneals by molecular dynamics, and relaxations with a learned potential, and not DFT (76 atoms): 113 s on one shared H100.", "relaxations with a learned potential, and not DFT, 2 runs (76 to 86 atoms): 1 s each on one shared H100.", "rev-vdW-DF2 relaxation of a slab in our DFT code, 9 runs (76 to 86 atoms): 34 to 723 s each on 16 vCPUs (AMD EPYC, Intel Xeon).", "rev-vdW-DF2 single point on a slab in our DFT code, with a search for lower electronic states, 4 runs (76 to 86 atoms): 18 to 933 s each on 16 vCPUs (AMD EPYC, Intel Xeon).", "a search for a fragment's poses with the learned potential PET-MAD (74 atoms): 727 s on 16 vCPUs (AMD EPYC).", "a search for a fragment's poses among spectators with the learned potential PET-MAD (86 atoms): 311 s on 16 vCPUs (AMD EPYC).", "r²SCAN+rVV10 single point on a slab in our DFT code, with a search for lower electronic states, 2 runs (76 to 86 atoms): 155 to 696 s each on 16 vCPUs (AMD EPYC, Intel Xeon).", "optB88-vdW single point on a slab in our DFT code, with a search for lower electronic states, 2 runs (76 to 86 atoms): 57 to 185 s each on 16 vCPUs (AMD EPYC, Intel Xeon).", "RPBE single point on a slab in our DFT code, with a search for lower electronic states, 2 runs (76 to 86 atoms): 37 to 64 s each on 16 vCPUs (AMD EPYC, Intel Xeon).", "rev-vdW-DF2 force constants of an adsorbate by finite differences in our DFT code, 2 runs (86 atoms): 545 to 748 s each on 16 vCPUs (AMD EPYC, Intel Xeon)."]}